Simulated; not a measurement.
{"formula": "AgAlSe2", "space_group": "P4_2/m", "property": "Bader charges", "method": {"name": "r²SCAN+rVV10, with Bader's analysis of the density", "program": "our DFT code", "known_error": "In our tests on over 100 crystals, our DFT code's and VASP's mean charges of an element differed by 0.01 e in the median, and by about 0.3 e at most, in perchlorates, where our DFT code's match a calculation with all the electrons."}, "notes": ["A Bader charge is not an oxidation state: in a salt it's usually smaller, and in an alloy it also counts how the atoms share the space.", "Our own script averages the atoms' charges, and gives any maximum of the density on a bond between two like atoms of a non-metal or metalloid to those atoms.", "The remaining notes are on the crystal's structure and ground state.", "r²SCAN+rVV10 puts Cu's and Ag's filled d levels too high, so such a compound's gap is typically 0.6 to 1.1 eV too narrow, and can close."], "values": {"mean_charges_e": {"Ag": 0.29, "Al": 2.23, "Se": -1.26}, "mean_basin_volumes_Å3": {"Ag": 27.0, "Al": 6.0, "Se": 38.5}}, "structure": {"cell": {"a": 6.095, "c": 6.073}, "sites": [["Ag", "2c", 0, 0.5, 0], ["Al", "2e", 0, 0, 0.25], ["Se", "4j", 0.2521, 0.177, 0]], "relaxed_in": "r²SCAN+rVV10", "starting_structure": "a calculated one from the Open Quantum Materials Database"}, "ground_state": {"method": "r²SCAN+rVV10", "program": "our DFT code", "energy_above_hull_meV_per_atom": 97, "magnetic_order": "none"}, "notes_on_the_results": {"notes": ["The basins leave out 3% of the cell, where the density is under 0.001 electrons per bohr³.", "The remaining notes are on the crystal's structure and ground state.", "The crystal lies 97 meV per atom above another structure of this formula, a measured one (COD 1509160) in space group I-42d."]}, "run_times": {"this_property": ["Our DFT code, r²SCAN+rVV10 single point with Bader charges (8 atoms, 180 k-points): 17 s on 4 vCPUs (AMD EPYC)."]}}